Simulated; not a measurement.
{"formula": "Pd4TlSb2As", "space_group": "Imm2", "property": "optical response and colour of a metal", "method": {"name": "r²SCAN", "program": "dft", "known_error": "In our tests on 21 metals, its reflectance near 633 nm missed the measured one by 4 percentage points in the median, but by 19 to 28 in copper, TiN and AuAl₂, and in an earlier test by 38 in VN."}, "notes": ["The spectrum is that of independent particles, without local fields or spin–orbit coupling. The free electrons' damping isn't calculated, but taken as 0.1 eV. The transitions between bands are smeared by 0.1 eV, and their lifetimes, which would smooth peaks and dips, are left out.", "A reflectance is a flat surface's at normal incidence, and the colour is that of its mirror reflection in daylight. They and ε are means over polarisations. The film is free-standing and has that mean ε, and the sunlight is AM1.5G. The sphere is far smaller than the wavelength, and a value for a range is a mean over photon energy.", "The lowest plasmon is taken as the first energy at which ε₁ rises through zero with an ε₂ under 2, or under 5 if that zero is sharp. The strongest peak of energy loss can lie far higher. Over 8 eV ε₁ often grazes zero, so the plasmon can be many eV wide, and another zero could have counted. Its energy hasn't been tested against measurement."], "caution": "The crystal's structure or ground state is in some doubt; see the notes after the results.", "values": {"unscreened_plasma_energy_of_free_electrons_eV": 4.79, "least_unscreened_plasma_energy_over_polarisations_eV": 4.21, "polarisation_of_plasmon_and_onset": "along a", "lowest_plasmon_eV": 15.13, "interband_onset_eV": null, "reflectance_percent": {"450 nm": 52, "550 nm": 62, "633 nm": 66, "650 nm": 66}, "permittivity_at_633_nm": {"ε1": -10, "ε2": 17}, "interband_ε2": {"0.5 eV": 109, "0.75 eV": 65, "1 eV": 43, "1.25 eV": 31, "1.5 eV": 27, "2 eV": 16, "3 eV": 9.7, "5 eV": 6.9}, "plasmonic_quality_−ε1/ε2_at_633_nm": 0.58, "colour_CIELAB": {"L*": 83, "a*": 0, "b*": 9, "C*": 9}, "sunlight_absorbed_by_an_opaque_piece_percent": 33, "daylight_through_a_10_nm_film_percent": 28, "width_of_hyperbolic_range_eV": 0.0, "absorption_of_a_small_sphere_in_water_um2_per_um3": {"400 to 700 nm": 21, "700 to 1350 nm": 4.1}, "mean_interband_ε2_from_800_to_2500_nm": 51}, "structure": {"cell": {"a": 4.01, "b": 11.738, "c": 6.75}, "sites": [["Pd", "4d", 0, 0.1196, 0], ["Pd", "4d", 0, 0.3617, 0.0921], ["Tl", "2a", 0, 0, 0.4], ["Sb", "4d", 0, 0.2798, 0.7121], ["As", "2b", 0, 0.5, 0.3738]], "relaxed_in": "r²SCAN", "starting_structure": "a calculated one, made by putting other elements into a structure from the Materials Project or the Crystallography Open Database and relaxing it with the learned potential PET-OMat"}, "ground_state": {"method": "r²SCAN", "program": "dft", "energy_above_hull_meV_per_atom": 12, "magnetic_order": "none"}, "notes_on_the_results": {"notes": ["The free electrons' plasma energy is 4.79 eV (5.7 along a, 4.2 along b and 4.3 along c). The plasmon is given for light polarised along a, where the crystal conducts best. That polarisation's ε₁ first rises through zero at 9.64 eV, but with an ε₂ of 2.5 that is too damped to count as a plasmon. With such a loss a zero counts only if its width is under a fifth of its energy, and this one's width is 2.43 eV. The lowest zero that is sharp, or has little loss, is the plasmon at 15.13 eV.", "Up to 8 eV, the mean ε₂ of the transitions between bands has a local peak of 110 at 0.5 eV. For light polarised along a, the ε₂ of the transitions between bands is already over 1 at 0.3 eV, the lowest energy that is looked at, so no onset is given. A clear window, in which it stays under 1 just above the plasmon, is looked for only where the plasmon lies under 5 eV.", "At 633 nm, by axis, ε is −15 + 14i along a, −7.2 + 22i along b and −8.1 + 17i along c. Depending on the polarisation, it reflects 74% along a, 62% along b and 62% along c, a contrast of 12 points.", "The absorption of a small sphere of it in water has no strong, clear peak between 0.5 and 5 eV, but rises to 74 μm² per μm³ by 5 eV. The sphere's plasmon needs ε₁ near −3.5 and a small ε₂.", "The remaining notes are on the crystal's structure and ground state.", "The crystal's relaxation moved far from the starting structure."]}, "run_times": {"this_property": ["r²SCAN single point with independent-particle optics (8 atoms, 432 k-points, 134 bands, k·p interpolation between the k-points): 3.4 min on 4 vCPUs (Intel Xeon)."]}}